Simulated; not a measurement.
{"formula": "PrYCu2O2S2", "space_group": "P4mm", "property": "band gap", "method": {"name": "HSE06, without phonons or spin–orbit coupling", "program": "our DFT code", "known_error": "In our tests on 80 compounds of Cu or Ag, HSE06 missed the measured gap by 0.35 eV on average, and was usually too narrow."}, "notes": ["Real 4f levels can lie within the gap, and absorb light below it.", "The remaining notes are on the crystal's structure and ground state.", "Pr is calculated as trivalent, with its 4f electrons held in the core, so their moment and levels are left out. Its PAW file is pslibrary's, regenerated with an added f projector that was set by agreement with VASP.", "Pr's filled 4f level can really lie above the anions' bands, and narrow the gap greatly. Pr₂O₃'s measured optical gap is 3.9 eV (quoted by Boust et al., arXiv:2110.00400), while in our test HSE06 gave 5.3 with Pr's 4f shell frozen."], "values": {"band_gap_eV": 2.71, "gap_type": "direct", "valence_top_at": "Γ", "conduction_bottom_at": "Γ", "least_direct_gap_eV": 2.71}, "structure": {"cell": {"a": 3.885, "c": 8.42}, "sites": [["Pr", "1a", 0, 0, 0], ["Y", "1b", 0.5, 0.5, 0.2837], ["Cu", "2c", 0.5, 0, 0.6401], ["O", "2c", 0.5, 0, 0.1557], ["S", "1a", 0, 0, 0.4784], ["S", "1b", 0.5, 0.5, 0.8127]], "relaxed_in": "r²SCAN", "starting_structure": "a calculated one from the Open Quantum Materials Database"}, "ground_state": {"method": "r²SCAN", "program": "our DFT code", "energy_above_hull_meV_per_atom": 27, "band_gap_eV": 1.95, "magnetic_order_without_4f_moments": "none"}, "run_times": {"this_property": ["Our DFT code, HSE06 single point with band energies (8 atoms, 72 k-points, bands at 2 k-points): 49 s on 16 vCPUs (Intel Xeon)."]}}